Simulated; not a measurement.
{"formula": "BaAl(BO3)F2", "space_group": "P-62c", "property": "point defect", "of": {"defect": "O vacancy"}, "method": {"name": "HSE06 supercell at one k-point, with the atoms held where r²SCAN left them after a search in PBEsol, and corrected for its size", "program": "VASP 6.6.1, with our DFT code for the band gap and the permittivities, and pydefect 0.10.1 for the correction", "known_error": "Seven anion vacancies' levels were 0.5 eV from measured ones on average."}, "notes": ["Charges from +2 to −4 were calculated, in a supercell of 64 atoms whose images lie 9.8 Å apart. There, at one mean-value k-point, away from Γ, VASP relaxed 16 defect structures with PBEsol, and then, with r²SCAN, the best at each charge that the defect held. A relaxation stops, often at its first step in the second functional, once it is predicted to gain under 4 meV more in the first or 8 meV in the second, and that gain is counted. One that runs out of steps may have up to 50 meV left. The size correction (after Kumagai and Oba) uses a static permittivity of 8.7 to 9.3 by axis.", "A charge more negative than −2 would be unusual for this defect, and isn't counted.", "Only the nearest neighbours are listed, so longer bonds may be left out.", "The remaining notes are on the crystal's structure and ground state.", "The gap in r²SCAN is typically 20 to 30% too narrow, by our tests."], "caution": "Some of these results are doubtful; see the notes after them.", "structure": {"cell": {"a": 4.887, "c": 9.372}, "sites": [["Ba", "2a", 0, 0, 0], ["Al", "2c", "1/3", "2/3", 0.25], ["B", "2d", "2/3", "1/3", 0.25], ["O", "6h", 0.3829, 0.0555, 0.25], ["F", "4f", "1/3", "2/3", 0.0538]], "relaxed_in": "r²SCAN", "starting_structure": "a calculated one from the Materials Project"}, "values": {"host_band_gap_eV": 8.3, "stable_charges": [2, 0, -1, -2], "further_charges_may_be_stable": true, "transition_levels": [{"charges": "+2/0", "above_valence_band_eV": 3.94, "below_conduction_band_eV": 4.37}, {"charges": "0/-1", "above_valence_band_eV": 7.58, "below_conduction_band_eV": 0.72}, {"charges": "-1/-2", "above_valence_band_eV": 7.66, "below_conduction_band_eV": 0.64}]}, "ground_state": {"method": "r²SCAN", "program": "our DFT code", "energy_above_hull_meV_per_atom": 0, "magnetic_order": "none"}, "notes_on_the_results": {"notes": ["VASP then ran HSE06 on seven of the defect's structures and on the perfect cell, with the atoms held. Those are the states that were stable in r²SCAN or might become so, and the hybrid hasn't tested any other charge. The valence-band top is the perfect cell's highest level, moved by r²SCAN's step from its k-point to the true top, and the gap of 8.3 eV is HSE06's by our DFT code.", "The study in r²SCAN has these doubts. At a charge of −4, but for the move of the conduction-band bottom to HSE06's, electrons are bound hardly more deeply than in the perfect crystal, if at all, and may lie on the host. So that charge isn't counted. Whether a charge more negative than −2 is stable isn't known, since that turns on an energy that this method can't give. The hybrid ran only on its structures, so a level beside a charge of −4 isn't settled here either.", "As the Fermi level rises through the gap, the defect's charge seems to go from +2 to 0, then −1, then −2, then −4. (+2/0) lies 3.94 eV above the valence-band top and 4.37 eV below the conduction-band bottom. It takes more than one electron at once (negative U), and there the charge +1 lies 0.37 eV higher. (0/−1) lies 7.58 eV above the valence-band top and 0.72 eV below the conduction-band bottom. (−1/−2) lies 7.66 eV above the valence-band top and 0.64 eV below the conduction-band bottom. (−2/−4) isn't settled, and came out 7.84 eV above the valence-band top and 0.46 eV below the conduction-band bottom. It takes more than one electron at once, but there the charge −3 lies 0.06 eV higher, so near that a negative U isn't shown.", "Counting from the valence-band top, the study from r²SCAN's energies, in the same gap, has (+2/0) at 3.90 eV; (0/−1) at 7.51 eV; (−1/−2) at 7.86 eV; (−2/−4) at 7.89 eV. Not all of that study's levels are settled.", "At a charge of +2, its nearest B (at first 1.37 Å away) moves about 0.35 Å outwards. At a charge of 0, its nearest B (at first 1.37 Å away) moves about 0.25 Å inwards. At a charge of −1, with one unpaired electron and 48% of the atoms' spin on one B, its nearest B (at first 1.37 Å away) moves about 0.3 Å inwards. At a charge of −2, one F atom nearby moves 1.1 Å away from the site, and then has 1 B at 1.56 Å. At a charge of −4, one F atom nearby moves 1.1 Å away from the site, and then has 1 B at 1.56 Å, while one other F atom moves 1.1 Å away from the site.", "At a charge of −4 the defect has more electrons than its kind usually holds. The extra electrons may be trapped on the host's atoms beside it, and no run shows whether they would be lower if trapped far away.", "The charge −1 is stable by only 0.04 eV, which is within this method's error, so it may not be stable at all. In the study in r²SCAN, the last electron at a charge of −1 and −2 is bound hardly more deeply, if at all, than one that traps itself in the perfect crystal, which gains 1.10 eV with its self-interaction avoided. So it may belong or pass to the host, and those charges may not be stable. HSE06 often makes so wide a gap too narrow, by a few tenths of an eV or, in the widest, by over 2 eV, so levels may lie further from one edge or both than is given, and one just inside the true gap may be missed."]}, "run_times": {"this_property": ["Our DFT code, r²SCAN single point (16 atoms, 75 k-points): 14 s on 4 vCPUs (Intel Xeon).", "Our DFT code, HSE06 single point with band energies (16 atoms, 32 k-points, bands at 2 k-points): 30 s on 16 vCPUs (Intel Xeon).", "Our DFT code, r²SCAN single point with band energies (16 atoms, 108 k-points, bands at 4 k-points): 19 s on 4 vCPUs (Intel Xeon).", "Our DFT code, r²SCAN DFPT Γ-point phonons, permittivity and Born charges with their ground state (16 atoms, 75 k-points, further k-points of its own for the field's response): 27 s on 16 vCPUs (AMD EPYC).", "pydefect, finite-size charge corrections, 26 runs: 1 to 3 s each on 4 vCPUs, summing to 50 s.", "Its runs, timed or not, include those on the perfect crystal, and the semilocal search for the defect's structures."]}}